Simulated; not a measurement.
{"property": "capture of carriers at a defect's level", "host": "Hf₀.₅Zr₀.₅O₂ in hafnia's polar orthorhombic form, with Hf and Zr in alternate (001) planes", "formula": "HfZrO4", "space_group": "Pc", "defect": "F on a site of O next to a vacancy of O", "symbol": "F_O–v_O", "level": "(0/-1)", "lies_on": "site 1 of O's 4 kinds (1 Hf and 2 Zr at a mean 2.11 Å in the crystal) and site 3 of O's 4 kinds (2 Hf and 2 Zr at a mean 2.19 Å in the crystal)", "series": ["Capture at the levels of F_O–v_O in Hf₀.₅Zr₀.₅O₂ in hafnia's polar orthorhombic form, with Hf and Zr in alternate (001) planes", "Capture at the (0/-1) level of F_O in Hf₀.₅Zr₀.₅O₂ in hafnia's polar orthorhombic form, with Hf and Zr in alternate (001) planes, alone and with a neighbouring defect", "Capture at the (0/-1) level of v_O in Hf₀.₅Zr₀.₅O₂ in hafnia's polar orthorhombic form, with Hf and Zr in alternate (001) planes, alone and with a neighbouring defect"], "method": "Every value is calculated by DFT, and not measured, in our plane-wave PAW DFT code. Each is under its method's name: the screened hybrid HSE06; DD-r²SCAN, which is r²SCAN with a share of 1/ε∞ = 0.205 of unscreened exact exchange; the middle-range hybrid HISS; or plain r²SCAN, whose gap is too narrow. The cell has 144 sites, on r²SCAN's lattice, with one mean-value k-point and smooth cutoffs centred on 510 eV (HSE06 and HISS) and 570 eV (DD-r²SCAN and r²SCAN). Each charge's start came from a search of many sites, shapes and spins in r²SCAN and HSE06, on an earlier build. HSE06 relaxed those starts. To find two states that a downhill path joins, one charge's structure is then given the other charge and relaxed. Each method relaxed both states at those spins, and followed each along the line through the minima, with closed shells kept unpolarised. Lower electronic states were searched for at both minima's structures, and not at the other points. The points take a looser SCF tolerance than the default, which moved a test's energy by under 0.2 meV. Where the carrier leaves its orbital on the defect, the difference of the two curves is extended as a straight line. Levels have Kumagai and Oba's correction (Phys. Rev. B 89, 195205), and count from that method's own band edges. The ions beyond the cell are added, as a second vibration that a point charge displaces, to the relaxation energies, Huang–Rhys factors, light, barriers and cross-sections. Cross-sections follow Alkauskas, Yan and Van de Walle (Phys. Rev. B 90, 075202), on each method's anharmonic curves. All take HSE06's electron–phonon coupling with the bands within 26 meV of the edge, uncorrected for the cell's charge, and a point charge's Sommerfeld factor at HSE06's harmonic mean mass. That analysis is by our own code. There is no spin–orbit coupling, dispersion term, vibrational entropy or narrowing of the gap by vibrations.", "lab_check": {"result": "This kind missed most of the marks that were set before it was compared with measurements. Only its levels passed. The figures are HSE06's, mostly for Si, Ge and GaN, and no gate oxide or silicon nitride was checked.", "levels": "Passed in HSE06 and DD-r²SCAN, and missed in the other two. 55 of 57 were found, and missed by 0.13 eV on average (10% of the gap), and by up to 0.67. DD-r²SCAN's missed by 0.13, HISS's by 0.18 and r²SCAN's by 0.28. Differences within a host missed by 0.14 eV, which is 90% of their mean size, though those over 0.2 eV had the right sign in 93% of pairs. The only three in oxides (Ga₂O₃ and ZnO) were all about 0.4 eV too shallow (34 to 71% of their depth). HSE06's gaps of GaN and AlN are 8% too narrow, and the other hybrids' 5 to 16% too wide. Oxides' gaps may be further off.", "relaxation_energies": "Missed. 20 were too large by 0.17 eV on average (53% of the measured mean), as an offset and not a factor, and the other hybrids' were larger still. In GaN about 0.07 eV of that comes from how the measured ones are defined. Changes within a host were good to 28%, and those over 0.1 eV had the right sign in 96% of pairs. Ten phonon energies were 37% too low, largely as they leave out the ions beyond the cell.", "light": "Missed. All 16 energies were too low, by 0.45 eV on average (17%; DD-r²SCAN's missed by 12% and HISS's by 11%) and by up to 1.3 in ZnO, though changes over 0.2 eV within a host all had the right sign. Ten widths in GaN were within 11% on average, but their order was unreliable.", "cross_sections": "Missed badly. 30 of 44 got a value. The 16 that release under three times their relaxation energy were off by a median factor of 10, and by up to 10⁵. The other 14 were off by a median factor of about 6,000, and by up to 10¹⁰ or more, nearly all too low, as were all 7 at attractive centres.", "barriers": "Missed. The cross-sections' own had a value for only 11, which missed by 0.02 eV on average, or as much as their size. Of the 16 classical barriers on the curves, 8 were under 0.1 eV, and the rest were 0.12 to 2.3 eV. So a high barrier or a small cross-section here doesn't show that the real capture is slow."}, "known_error": "A random sample, of 69 levels of 25 defects, was repeated in HSE06 in a cell about twice as large, at one k-point. In gaps over 2 eV the levels moved by 0.3% of the gap on average, the relaxation energies by 1.5% of their mean and the barriers by 5% of theirs. In narrower gaps those were 1.3%, 7% and 27%, the last mostly in a few cases. Cross-sections typically moved under twofold, but at worst by over 10⁵ (in Ge). By the later, fuller set of those repeats, about one in nine distances between the minima, and one in seven Huang–Rhys factors, moved by 10% or more. Searching 26 crossings in all coordinates changed their barriers by about 20% of their mean, and lowered 5 by over 0.1 eV. In a small cell, VASP's HSE06 repeated 172 sums of the two relaxation energies to 0.3% of their mean in the wider gaps, and to 0.5% in the narrower. In one more it ended in another electronic state, and was 55% higher. A barrier that rests on an extended curve is rough. Searching 61 defects again, with three times the random moves, found a lower state at 7 of their 183 stable charges (4%).", "definitions": "Q is the mass-weighted distance along the straight line from the higher charge's minimum (x = 0) to the lower's (x = 1). A charge's relaxation energy is its energy at the other's structure above its own minimum. Its phonon energy is from the cell's curvature along Q about that minimum, and its Huang–Rhys factor counts the phonons in its relaxation. A barrier on the curves is the least classical energy at which the two states meet, with the carrier at its band's edge. Tunnelling or a crossing off the line can make a real activation energy far lower, and a repulsive centre's field adds to it. Marcus's is (released − λ)²/4λ, for the mean relaxation energy λ, where the two are within twofold. A capture is inverted if it releases more than the final charge's relaxation energy. Light's energies are vertical ones, between the level and that band's edge. They're given where they lie in the gap and both charges keep the carrier on the defect, and don't show that it glows. A width is at half height, for a Gaussian. It takes one vibration along the line for all those in the cell, and so is narrower than they would give wherever soft and stiff ones both take part. A cross-section is for direct capture by many phonons alone, into one final structure, and is the coefficient over √(3kT/m), with the density-of-states mass. It leaves out capture through excited or hydrogen-like states, other vibrations, Auger capture and light, so a real one can be far larger. The carrier is taken to be in its band, though many oxides trap holes by themselves. A host's atom between the sites, with an empty site beside it, has sometimes just swung aside by about 1 Å, with its bonds whole. A small v is a vacancy.", "notes_with_values_in_HSE06_unless_they_name_another_method": ["In this host HSE06 traps a hole with no defect, about 0.35 eV from its band's edge. So a defect binds one only by as much as its level is deeper than that.", "Some of these results are doubtful; see the notes after them."], "band_gap_eV": {"HSE06": 5.62, "DD-r²SCAN": 6.33, "HISS": 6.49, "r²SCAN": 4.47}, "level_above_valence_band_eV": {"HSE06": 5.09, "DD-r²SCAN": 5.53, "HISS": 5.83, "r²SCAN": 4.28}, "distance_between_the_minima_u½Å": {"HSE06": 1.94, "DD-r²SCAN": 1.93, "HISS": 1.97, "r²SCAN": 1.84}, "longest_move_of_an_atom_Å": {"HSE06": 0.12, "DD-r²SCAN": 0.12, "HISS": 0.11, "r²SCAN": 0.11}, "part_of_each_relaxation_energy_from_ions_beyond_the_cell_eV": 0.29, "states": [{"charge": 0, "net_spin_μB": 1, "structure_in_HSE06": "One F lies on a 3-fold site of O, with 2 Zr at 2.14 to 2.34 Å, 1 Hf at 2.21 Å and 5 O at 2.57 to 2.71 Å. A 4-fold site of O is empty, 3.31 Å from the F.", "relaxation_energy_eV": {"HSE06": 0.78, "DD-r²SCAN": 0.8, "HISS": 0.84, "r²SCAN": 0.7}, "phonon_energy_meV": {"HSE06": 33, "DD-r²SCAN": 33, "HISS": 34, "r²SCAN": 31}, "Huang_Rhys_factor": {"HSE06": 19.0, "DD-r²SCAN": 19.0, "HISS": 20.0, "r²SCAN": 17.0}}, {"charge": -1, "net_spin_μB": 0, "structure_in_HSE06": "One F lies on a 3-fold site of O, with 2 Zr at 2.14 to 2.36 Å, 1 Hf at 2.19 Å and 5 O at 2.61 to 2.68 Å. A 4-fold site of O is empty, 3.38 Å from the F.", "relaxation_is_a_rough_one_from_an_extended_curve_in": "r²SCAN", "relaxation_energy_eV": {"HSE06": 0.7, "DD-r²SCAN": 0.72, "HISS": 0.77, "r²SCAN": 0.57}, "phonon_energy_meV": {"HSE06": 32, "DD-r²SCAN": 33, "HISS": 34, "r²SCAN": 30}, "Huang_Rhys_factor": {"HSE06": 16.0, "DD-r²SCAN": 17.0, "HISS": 18.0, "r²SCAN": 13.0}}], "electron_capture": {"reaction": "F_O–v_O(0) + e⁻ → F_O–v_O(-1)", "centre": "neutral", "energy_released_eV": {"HSE06": 0.53, "DD-r²SCAN": 0.8, "HISS": 0.67, "r²SCAN": 0.18}, "barrier_rests_on_an_extended_curve_in": "DD-r²SCAN", "barrier_on_the_curves_eV": {"HSE06": 0.01, "DD-r²SCAN": 0.0, "HISS": 0.0, "r²SCAN": 0.08}, "Marcus's_barrier_eV": {"HSE06": 0.02, "DD-r²SCAN": 0.0, "HISS": 0.01, "r²SCAN": 0.08}, "emitted_light_eV": {"DD-r²SCAN": 0.08}, "absorbed_light_that_frees_the_carrier_eV": {"HSE06": 1.31, "DD-r²SCAN": 1.6, "HISS": 1.5, "r²SCAN": 0.88}, "direct_multiphonon_cross_section_at_300_K_cm²": {"HSE06": 7.8e-15, "DD-r²SCAN": 1.2e-14, "HISS": 9.9e-15, "r²SCAN": 7.4e-16}, "its_range_among_the_hybrids_in_decades": 0.2, "in_HSE06": {"coupling_eV_per_u½Å": 0.03, "coupling_taken_at": "F_O–v_O(-1)", "Sommerfeld_factor_at_300_K": 1.0, "coefficient_at_300_K_cm³_per_s": 6.8e-08, "cross_section_cm²": {"150 K": 1.2e-14, "450 K": 5.8e-15}, "its_activation_energy_near_300_K_eV": -0.02}}, "hole_capture": {"reaction": "F_O–v_O(-1) + h⁺ → F_O–v_O(0)", "centre": "attractive", "energy_released_eV": {"HSE06": 5.09, "DD-r²SCAN": 5.53, "HISS": 5.83, "r²SCAN": 4.28}, "barrier_on_the_curves_eV": {"HSE06": "over 2.5", "DD-r²SCAN": "over 2.5", "HISS": "over 2.5", "r²SCAN": "over 2.5"}, "Marcus's_barrier_eV": {"HSE06": "over 2.5", "DD-r²SCAN": "over 2.5", "HISS": "over 2.5", "r²SCAN": "over 2.5"}, "emitted_light_eV": {"HSE06": 4.31, "DD-r²SCAN": 4.74, "HISS": 4.99, "r²SCAN": 3.59}, "its_width_at_0_K_eV": {"HSE06": 0.48, "DD-r²SCAN": 0.48, "HISS": 0.49, "r²SCAN": 0.46}, "absorbed_light_that_frees_the_carrier_eV": {"DD-r²SCAN": 6.25}, "doubts_on_the_cross_section": "In HSE06 the capture releases over three times its relaxation energy, where one vibration gives far too little, and other routes usually take over. An attractive centre often captures much faster through its hydrogen-like states.", "direct_multiphonon_cross_section_at_300_K_cm²": {"HSE06": "under 1e-24", "DD-r²SCAN": "under 1e-24", "HISS": "under 1e-24", "r²SCAN": "under 1e-24"}, "in_HSE06": {"coupling_eV_per_u½Å": 0.0028, "coupling_taken_at": "F_O–v_O(0)", "Sommerfeld_factor_at_300_K": 9.0}}, "agreement_between_methods": {"the_level_lies": {"in the gap's upper half": "HSE06, DD-r²SCAN, HISS and r²SCAN"}, "the_lower_barrier_on_the_curves_is": {"the electron's": "HSE06, DD-r²SCAN, HISS and r²SCAN"}, "the_electron's_capture_is": {"not inverted": "HSE06, HISS and r²SCAN", "inverted": "DD-r²SCAN"}, "the_hole's_capture_is": {"inverted": "HSE06, DD-r²SCAN, HISS and r²SCAN"}, "range_of_λ_among_the_hybrids_as_percent_of_its_mean": 8}, "atoms_in_HSE06": {"orbital_that_takes_the_carrier": "By Löwdin's projections at x = 0.5 and one k-point, which can make like atoms differ, it has 31% on Zr2 (mostly d), 24% on Zr1 (mostly d), 13% on Hf1 (mostly d) and 11% on Hf3 (mostly d), and 3% on the half of the atoms that is furthest from the defect.", "bonds_and_near_distances_that_change_most_Å_from_0_to_-1": ["Zr1–Zr2 3.354 → 3.182", "Zr2–Hf1 3.283 → 3.157", "Zr2–O9 2.364 → 2.479", "Zr1–Hf1 3.311 → 3.197", "Zr2–O5 2.129 → 2.228", "Zr1–O11 2.262 → 2.350", "Zr1–O8 2.093 → 2.154", "Hf3–O12 2.142 → 2.199", "Hf1–O10 2.203 → 2.250"], "shortest_distances_between_a_vacancy's_neighbours_Å": ["Zr–Hf 3.28 → 3.16 (3.43 in the perfect crystal)", "Zr–Hf 3.31 → 3.20 (3.48 in the perfect crystal)", "Zr–Zr 3.35 → 3.18 (3.54 in the perfect crystal)", "Hf–Zr 3.36 → 3.27 (3.48 in the perfect crystal)", "Hf–Hf 3.58 → 3.55 (3.53 in the perfect crystal)", "Zr–Hf 3.83 → 3.74 (3.90 in the perfect crystal)"], "columns": "atom | place at x = 0, in Å from the defect's middle | move to x = 1, in Å | moments at x = 0 and 1, in μB | Bader charges likewise", "nearest_atoms": ["F1 | -0.27 1.24 -1.06 | 0.02 0.04 -0.07 | 0.02 0.00 | -0.83 -0.83", "Zr1 | -1.04 -2.14 -0.16 | 0.04 0.06 0.05 | 0.20 0.00 | 2.32 2.17", "Hf1 | -0.80 0.11 2.26 | 0.00 -0.01 -0.03 | 0.09 0.00 | 2.12 2.14", "Zr2 | 1.50 0.05 -0.09 | -0.10 -0.04 0.05 | 0.32 0.00 | 2.28 2.02", "Zr3 | -1.19 2.96 -0.18 | 0.00 -0.01 0.00 | 0.01 0.00 | 2.75 2.75", "Hf2 | -0.81 0.06 -2.85 | 0.00 -0.01 0.00 | 0.01 0.00 | 2.78 2.78", "Hf3 | 1.88 -2.26 2.32 | 0.00 0.02 -0.04 | 0.12 0.00 | 2.53 2.31", "O1 | 0.46 -1.24 3.50 | -0.01 -0.01 0.01 | 0.00 0.00 | -1.41 -1.41", "O2 | 0.94 1.12 1.62 | 0.01 0.00 0.04 | 0.01 0.00 | -1.40 -1.39", "O3 | 0.47 -1.19 -1.48 | -0.01 -0.01 -0.04 | 0.03 0.00 | -1.42 -1.42", "O4 | -2.85 1.85 -0.94 | 0.00 0.01 0.01 | 0.00 0.00 | -1.37 -1.37", "O5 | 2.33 1.82 -0.94 | 0.01 0.00 0.00 | 0.01 0.00 | -1.38 -1.38", "O6 | -2.37 -0.87 1.07 | -0.03 -0.02 0.02 | 0.01 0.00 | -1.40 -1.39", "O7 | 2.92 -0.89 1.08 | 0.04 0.02 0.00 | 0.02 0.00 | -1.40 -1.40", "O8 | -0.22 -3.90 -0.96 | 0.02 0.00 0.01 | 0.01 0.00 | -1.38 -1.38", "O9 | 3.14 -0.92 -1.50 | 0.01 -0.03 -0.02 | 0.00 0.00 | -1.38 -1.38", "O10 | -0.25 1.13 4.13 | 0.01 0.01 0.01 | 0.00 0.00 | -1.36 -1.36", "O11 | -2.88 -3.21 -0.93 | 0.00 -0.01 -0.01 | 0.00 0.00 | -1.36 -1.36", "O12 | 2.37 -3.24 4.17 | -0.01 0.00 0.02 | 0.01 0.00 | -1.37 -1.37"]}, "curves_in_HSE06": {"columns": "x | Q in u½Å | the cell's energy in eV above its own minimum, of F_O–v_O(0) | of F_O–v_O(-1). Brackets mark a point that the curve leaves out, as one charge's electrons are changing their state there or before it, and a dash one that wasn't obtained.", "points": ["-3.10 | -6.01 | (2.968) | –", "-2.05 | -3.98 | (1.209) | –", "-1.15 | -2.23 | 0.555 | (1.146)", "-0.54 | -1.04 | 0.133 | (0.806)", "0.00 | 0.00 | 0.000 | 0.411", "0.25 | 0.48 | 0.030 | 0.242", "0.50 | 0.97 | 0.121 | 0.111", "0.75 | 1.45 | 0.276 | 0.028", "1.00 | 1.94 | 0.495 | 0.000", "1.56 | 3.02 | 1.223 | 0.151", "2.10 | 4.08 | 2.272 | 0.612", "2.65 | 5.14 | 3.670 | 1.410", "3.22 | 6.23 | 5.492 | 2.609"]}, "host_crystal": {"primitive_cell_Å": ["0.0000 5.0511 0.0000", "-0.0077 0.0000 5.0781", "5.2654 0.0000 -0.0080"], "supercell_matrix": [[-2, 1, -1], [1, -2, -1], [-1, -2, 1]], "nearest_image_Å": 12.5, "means_over_directions_in_r²SCAN": {"optical_permittivity": 4.88, "static_permittivity": 23.6, "mean_longitudinal_optical_phonon_meV": 83}, "masses_of_one_band_and_valley_in_HSE06": {"electron": {"density_of_states": 1.8, "harmonic_mean": 1.8}, "hole": {"density_of_states": 2.5, "harmonic_mean": 1.7}}}, "notes_on_the_results": {"notes_with_values_in_HSE06_unless_they_name_another_method": ["F_O–v_O(-1) is never the lowest charge (a negative U), by at least 0.00 eV: 0 and -2 are equal at 5.10 eV from the valence band's edge, though their lowest states and its own aren't all on one kind of site."]}, "run_times": ["HSE06 relaxation and search for lower electronic states in our DFT code, 3 runs (143 atoms): 32 to 44 s each on one H100.", "HSE06 in our DFT code: both charges' relaxations, the points of both curves, and the searches for lower electronic states (143 atoms): 250 s on one H100.", "HSE06 relaxation of the perfect supercell, and band edges in the primitive cell, in our DFT code (144 atoms): 24 s on one H200.", "HSE06 electron–phonon couplings with the band edges in our DFT code (143 atoms): 144 s on one H100.", "DD-r²SCAN in our DFT code: both charges' relaxations, the points of both curves, and the searches for lower electronic states (143 atoms): 405 s on one H100.", "DD-r²SCAN relaxation of the perfect supercell, and band edges in the primitive cell, in our DFT code (144 atoms): 31 s on one H200.", "HISS in our DFT code: both charges' relaxations, the points of both curves, and the searches for lower electronic states (143 atoms): 393 s on one H100.", "HISS relaxation of the perfect supercell, and band edges in the primitive cell, in our DFT code (144 atoms): 34 s on one H200.", "r²SCAN in our DFT code: both charges' relaxations, the points of both curves, and the searches for lower electronic states (143 atoms): 1,531 s on 32 vCPUs (Intel Xeon 6975P-C).", "r²SCAN relaxation of the perfect supercell, and band edges in the primitive cell, in our DFT code (144 atoms): 30 s on 32 vCPUs (AMD EPYC)."]}